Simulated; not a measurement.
{"title": "A matched pair for the selective deposition of Ru: Ru(EtCp)₂, with SiMe₂(NMe₂)₂ as the inhibitor, on oxidised Mo and on SiOCH", "precursor": "Ru(EtCp)₂ [bis(ethylcyclopentadienyl)ruthenium]", "inhibitor": "SiMe₂(NMe₂)₂ [bis(dimethylamino)dimethylsilane]", "co-reactant": "H₂ [hydrogen]", "series": ["Selective deposition: Ru(EtCp)₂ [bis(ethylcyclopentadienyl)ruthenium], after SiMe₂(NMe₂)₂ [bis(dimethylamino)dimethylsilane], on two surfaces. The first is each member in turn, and the second is methylated amorphous SiO₂ (a model of SiOCH), with 2.8 Si–CH₃ and 1.4 OH per nm²", "Selective deposition: Ru(EtCp)₂ [bis(ethylcyclopentadienyl)ruthenium], after each inhibitor, on two surfaces. The first is amorphous MoO₃ with 4.1 OH per nm² (a model of molybdenum's native oxide), and the second is methylated amorphous SiO₂ (a model of SiOCH), with 2.8 Si–CH₃ and 1.4 OH per nm²"], "method": "Plane-wave PAW DFT, on periodic slabs. Learned potentials quenched any glass and proposed the poses and paths, and r²SCAN+rVV10 refined the lowest, so it gives the structures, bond lengths and charges. The other functionals' energies are single points on those structures, with hybrids only where the slab has a gap. A lower pose or path may exist, and only a few sorts of first reaction were searched. On a layer those were up to three sorts at what is left of the surface, and one attack on the inhibitor.", "known_errors": "Such calculations failed our test of whether they predict a measured selectivity. A kinetic rule, which we fixed beforehand, turned their energies into a call of growth on one surface, on the other, or with no selectivity. It was right for 22 of 50 published cases (44%), where always saying “no selectivity” is right for 25. Of the 25 selective cases it got 6 and had 3 backwards, and it called 9 of the other 25 selective. Where all the functionals agreed it was right for 19 of 38. On 24 further cases it got 11, as does that same guess. This tests the slabs, the energies and that rule together, and says nothing of any one energy's accuracy. The simpler comparisons of rates that are given here weren't tested themselves, and neither they nor the methods' agreement should be read as a forecast of whether or where a film grows. Each surface is one small, ideal patch, which is taken to stay as it is. A rate is that of the most reactive site that was found, however scarce, so a face with few such sites can seem as reactive as one with many. Steps, grain boundaries, dirt, later reactions, the precursor's decomposition in the gas and the growth of nuclei are left out, so a ratio of first steps' rates isn't a film's selectivity. This method's transition states missed our check against measurements: r²SCAN+rVV10 put 18 of 19, mostly of small molecules on silicon and metals, lower against the gas than experiments do, and was off by 0.38 eV on average (76% of their mean size, or 3.7 decades in a rate at 250 °C), and rev-vdW-DF2 by 0.30 eV (59%). A second check judged r²SCAN+rVV10's mean errors by pass marks that we fixed beforehand. Its measurements are mostly of small molecules, and its desorptions mostly of weakly bound ones, near 200 K. The 55 free-energy barriers to desorption from metals were 22% off, mostly too high, which passes, but is no better than guessing one value for all (rev-vdW-DF2 was 30% off, mostly too low, and misses). Without Au and Ag r²SCAN+rVV10's error is 32%, which would miss. The 31 on bare oxides and graphite were 18% off, which passes (rev-vdW-DF2 was 29% off, and misses). The 20 prefactors of desorption were 1.5 decades off, mostly too high, which only just passes, but is no better than guessing one value for all. The 16 free-energy barriers to a first reaction on metals were 26% off, mostly too low, which misses (rev-vdW-DF2 was 26% off, mostly too low, and misses). The 14 free-energy barriers to a layer's decomposition on metals were 51% off, mostly too high, which misses, and is no better than guessing one value for all (rev-vdW-DF2 was 50% off, and misses). The worst was four times too high, in a perfect layer that left its fragments no free site, and 3 more layers gave no value. The 10 chances that a precursor reacts at a collision were 4.2 decades off, too high in 8, which misses, and is no better than guessing one value for all (rev-vdW-DF2 was 4.0 decades off, too high in 8, and misses). About half of those references are our estimates from the dose that saturates a face, whereas the calculation is for its best site. The 12 chances that H₂ or CH₄ reacts at a collision with a metal were 1.6 decades off, too high in 12, which passes (rev-vdW-DF2 was 1.0 decades off, too high in 10, and passes). The 43 full layers' densities were 27% off, which misses. On metals the outcome was right for 42 of 43 molecules that react on heating, and 18 of 27 that leave whole, which misses. Another 5 of its slowest cases hadn't ended. No rate was checked for a precursor of Mo, Ru or Hf, on a native oxide, or for any precursor on a layer. The SiOCH slab may not be in its lowest form. ", "definitions": "Energies are electronic ones, in eV, with no zero-point term. A binding energy, a top and a reaction energy count from the surface and the molecule apart, and are negative where they lie lower. A reaction's top is its highest saddle, or what stands in for one, and its products may lie higher still. Its barrier is that top above the whole molecule's bound state, as it's given. No barrier was searched between that state and the gas or a path's start, so the desorption barrier is taken as the binding's size. A reaction's values are those of the site where its path was followed, and its product may lie lower at another. A table of the fastest reaction's rates takes each method's own fastest at each temperature. But on a layer each reaction's way in from the gas was followed too, and gives the top where it's the harder step. A layer's loss counts from the intact layer, with any co-reactant apart. It's that of one of the better-held molecules, so a weaker one may go sooner, and the last ones later. A method that has no value for it is given r²SCAN+rVV10's in the fates. Those and the uptakes are a freshly dosed layer's, before any co-reactant. A star marks what is bound to the surface, and ·H a molecule or ligand that has taken up a hydrogen.", "rates": {"about": "Rates are by transition-state theory, from each named method's energies on r²SCAN+rVV10's structures, with a value for each temperature. The spread is the range of the methods' logarithms. rev-vdW-DF2 and optB88-vdW are close kin, so their agreement shows little. Gases are ideal, with their translation, rigid rotation, symmetry number and spin. Calculated vibrations are r²SCAN+rVV10's harmonic ones, of the whole molecule and of the surface's light atoms that it engages. A small imaginary one counts as real, and any under 50 cm⁻¹ is raised to that. Estimated vibrations come from a rule of ours, which turns a gas's rigid motions into soft vibrations and is fitted to calculated ones, so their prefactors are only typical ones. On 919 calculated states, most of them outside that fit, it misses the free energy's thermal part by 12% on average (about 13-fold in a rate at 280 °C), and by far more with bulky ligands, so it's shifted to match a like calculated state where there is one. For a bulky precursor that is bonded or reacting on an insulator's layer, that shift instead comes from fits of ours to how tightly its structure is held, made on about 4,000 calculated states. With each face left out in turn, they miss those states' thermal part by 5% on average (about threefold in a rate at 250 °C). They're less sure in the most crowded states, and at a top that is no saddle. Every site is taken to cover 0.2 nm², to match the calculated one, to ignore its neighbours and to trap each molecule that strikes it while it's empty. Desorption follows from that by detailed balance. “At once” marks a constant over kT/h, about 10¹³ s⁻¹, where this theory fails and no spread is given. A reaction's rate is how fast an unreacted site is converted for good, if that were its only reaction. A product can fall back until its by-product leaves, or until a further step uses it up, which is assumed to take a second. Only the time that a site spends unreacted is counted, so a rate can exceed that step's. A reaction with no barrier, whose product lies below the bound molecule, is taken straight from the gas, with no wait as that molecule, so its rate is an upper limit. A layer's group that leaves as a molecule counts as lost only once it's in the gas. The rate includes the wait for a molecule, so it can't exceed the collisions, and methods that all reach that limit may still differ on the barrier. Tunnelling, other conformers and a weakly bound molecule's free gliding are left out, so the spread isn't the whole error. These are single steps on an ideal face, and not rates of growth.", "celsius": [150, 250, 350], "pressures_Pa": {"precursor": 10, "inhibitor": 100, "co-reactant": 100}}, "surfaces": {"oxidised Mo": {"is": "amorphous MoO₃ with 4.1 OH per nm² (a model of molybdenum's native oxide)", "note": "This is one patch of 1.5 nm² of one glass, whose sites differ from each other and from other patches'. It has a hollow about 5 Å deep. All of its Mo is Mo(VI), where a real native oxide has lower oxides and the metal beneath it, which can take or give electrons.", "slab's_band_edges_from_the_vacuum_eV": {"r²SCAN+rVV10": {"highest_filled": -8.36, "lowest_empty": -6.07}, "HSE06-D3(BJ)": {"highest_filled": -9.15, "lowest_empty": -5.84}}}, "SiOCH": {"is": "methylated amorphous SiO₂ (a model of SiOCH), with 2.8 Si–CH₃ and 1.4 OH per nm²", "note": "This is one patch of 1.5 nm² of one glass, whose sites differ from each other and from other patches'. It has strained small rings, and hollows about 5 Å deep. Its methyls are all on top, where a real low-k film also has them inside, and often pores.", "slab's_band_edges_from_the_vacuum_eV": {"r²SCAN+rVV10": {"highest_filled": -7.73, "lowest_empty": -1.43}, "HSE06-D3(BJ)": {"highest_filled": -8.57, "lowest_empty": -1.24}}}}, "precursor_on_the_clean_surfaces": {"oxidised Mo": {"cell": "1.46 nm², 105 atoms before the gas, 1×1 k-points and 540 eV", "doubts": ["Some of these results are doubtful; see the notes after them."], "whole_molecule": {"held_by": "its charge, as an ion, with no bond or hydrogen bond, going by distances", "shortest_distances_Å": {"its H to the face's Mo": 3.08}, "bader_charge_of_the_bound_molecule_e": 0.97, "binding_energy_eV": {"r²SCAN+rVV10": -1.49, "rev-vdW-DF2": -1.18, "optB88-vdW": -1.64, "HSE06-D3(BJ)": -1.62, "spread": "0.46 eV (31%)"}, "vibrations": "calculated", "desorption": {"log10_prefactor_per_second_at_250_C": 16.7, "log10_rate_constant_per_second": {"r²SCAN+rVV10": [0.5, 3.7, 5.7], "rev-vdW-DF2": [4.2, 6.6, 8.2], "optB88-vdW": [-1.2, 2.2, 4.5], "HSE06-D3(BJ)": [-1.1, 2.4, 4.6], "spread": [5.4, 4.4, 3.7]}}}, "fastest_reaction_by_r²SCAN+rVV10_at_250_C": {"equation": "O–H* + Ru(EtCp)₂ → O–Ru(EtCp)* + EtCpH", "sort": "exchange of its EtCp with the face's O–H", "lengths_at_its_top_Å": {"O–H, parting": 2.06, "H–C, forming": 1.11, "Ru–O, forming": 2.85}, "reaction_energy_with_the_by_product_in_the_gas_eV": {"r²SCAN+rVV10": 0.47, "rev-vdW-DF2": 0.59, "optB88-vdW": 0.31, "HSE06-D3(BJ)": 0.58, "spread": "0.28 eV (60%)"}, "desorption_barrier_of_the_by_product_eV": {"r²SCAN+rVV10": 1.32, "rev-vdW-DF2": 1.26, "optB88-vdW": 1.45, "HSE06-D3(BJ)": 1.18, "spread": "0.27 eV (20%)"}, "vibrations": "calculated", "log10_prefactor_per_second_at_250_C": 11.7}, "note_on_the_rates": "They take the molecule to wait as the bound ion, whose coverage isn't known. An empty site's rate, which is an upper limit, has a log10 of -0.9 at 250 °C in r²SCAN+rVV10.", "other_reactions": [{"equation": "Ru(EtCp)₂ → C₁₄H₁₇Ru* + H*, by C–H scission", "doubts": ["Some of these results are doubtful; see the notes after them."], "r²SCAN+rVV10": {"reaction_energy_eV": -1.27}, "notes_on_the_results": {"doubts": ["Another proposed path, which might be lower, came to nothing in DFT."]}}], "notes_on_the_results": {"doubts": ["In r²SCAN+rVV10 both the bound molecule and the face have gained spin, so an electron has probably moved between them, and the binding includes that.", "The bound molecule is an ion, with a Bader charge of +1.0 e and no bond to the face.", "D3's coefficients for Mo switch near these structures, by a step of about 0.18 eV for each such atom, so HSE06-D3(BJ)'s values are less sure.", "The program warned of the electronic state or energy of the bound molecule (changed order)."]}}, "SiOCH": {"cell": "1.45 nm², 109 atoms before the gas, 1×1 k-points and 540 eV", "whole_molecule": {"held_by": "no bond or hydrogen bond, going by distances", "shortest_distances_Å": {"its C to the face's H": 2.1}, "bader_charge_of_the_bound_molecule_e": 0.03, "binding_energy_eV": {"r²SCAN+rVV10": -0.84, "rev-vdW-DF2": -0.77, "optB88-vdW": -1.1, "HSE06-D3(BJ)": -0.97, "ωB97M-V": -0.9, "spread": "0.33 eV (39%)"}, "vibrations": "calculated", "desorption": {"log10_prefactor_per_second_at_250_C": 17.3, "log10_rate_constant_per_second": {"r²SCAN+rVV10": [8.6, 10.3, 11.4], "rev-vdW-DF2": [9.3, 10.9, 11.9], "optB88-vdW": [5.5, 7.8, 9.3], "HSE06-D3(BJ)": [7.0, 9.0, 10.3], "ωB97M-V": [7.8, 9.6, 10.8], "spread": [3.8, 3.1, 2.6]}}}, "fastest_reaction_by_r²SCAN+rVV10_at_250_C": {"equation": "O–H* + Ru(EtCp)₂ → O–Ru(EtCp)* + EtCpH", "doubts": ["Some of these results are doubtful; see the notes after them."], "sort": "exchange of its EtCp with the face's O–H", "lengths_at_its_top_Å": {"O–H, parting": 1.24, "H–C, forming": 1.35, "Ru–O, forming": 2.17}, "reaction_energy_with_the_by_product_in_the_gas_eV": {"r²SCAN+rVV10": 1.98, "rev-vdW-DF2": 1.89, "optB88-vdW": 1.57, "HSE06-D3(BJ)": 1.96, "ωB97M-V": 2.02, "spread": "0.45 eV (23%)"}, "desorption_barrier_of_the_by_product_eV": {"r²SCAN+rVV10": 1.73, "rev-vdW-DF2": 1.62, "optB88-vdW": 1.71, "HSE06-D3(BJ)": 1.57, "ωB97M-V": 1.57, "spread": "0.16 eV (9%)"}, "vibrations": "calculated", "log10_prefactor_per_second_at_250_C": 12.2, "notes_on_the_results": {"doubts": ["A stretch of its way has no located saddle, and a higher one may lie there."]}}}}, "inhibitor_on_the_clean_surfaces": {"oxidised Mo": {"cell": "1.46 nm², 105 atoms before the gas, 1×1 k-points and 540 eV", "doubts": ["Some of these results are doubtful; see the notes after them."], "whole_molecule": {"held_by": "its charge, as an ion, with no bond or hydrogen bond, going by distances", "shortest_distances_Å": {"its H to the face's O": 2.29}, "its_most_stretched_bond": "Si–N, by 3%", "bader_charge_of_the_bound_molecule_e": 0.96, "binding_energy_eV": {"r²SCAN+rVV10": -1.33, "rev-vdW-DF2": -1.08, "optB88-vdW": -1.41, "HSE06-D3(BJ)": -1.41, "spread": "0.33 eV (25%)"}, "vibrations": "calculated", "desorption": {"log10_prefactor_per_second_at_250_C": 17.6, "log10_rate_constant_per_second": {"r²SCAN+rVV10": [3.1, 5.9, 7.8], "rev-vdW-DF2": [6.1, 8.3, 9.8], "optB88-vdW": [2.2, 5.1, 7.1], "HSE06-D3(BJ)": [2.2, 5.2, 7.2], "spread": [3.9, 3.2, 2.7]}}}, "fastest_reaction_by_r²SCAN+rVV10_at_250_C": {"equation": "SiMe₂(NMe₂)₂ → SiC₆H₁₈N₂(H)*, with what it took from the face in brackets", "doubts": ["Some of these results are doubtful; see the notes after them."], "sort": "a reaction in which the face's O–H bond parts", "bader_charge_of_the_gas's_atoms_at_its_end_e": 0.42, "reaction_energy_eV": {"r²SCAN+rVV10": -1.71, "rev-vdW-DF2": -1.62, "optB88-vdW": -1.83, "HSE06-D3(BJ)": -1.71, "ωB97M-V": -1.52, "spread": "0.31 eV (18%)"}, "vibrations": "calculated", "notes_on_the_results": {"doubts": ["No barrier was found on the path to its product. By r²SCAN+rVV10 at 250 °C its product mostly falls back, so its rate rests on the assumed further step, and would be higher if that is quicker."]}}, "other_reactions": [{"equation": "O–H* + SiMe₂(NMe₂)₂ → O–SiMe₂(NMe₂)* + HNMe₂", "notes_on_the_results": {"doubts": ["No path was found."]}}, {"equation": "SiMe₂(NMe₂)₂ → SiMe₂(NMe₂)* + NMe₂*", "r²SCAN+rVV10": {"reaction_energy_eV": -1.52}}], "notes_on_the_results": {"doubts": ["In r²SCAN+rVV10 both the bound molecule and the face have gained spin, so an electron has probably moved between them, and the binding includes that.", "The bound molecule is an ion, with a Bader charge of +1.0 e and no bond to the face.", "D3's coefficients for Mo switch near these structures, by a step of about 0.17 eV for each such atom, so HSE06-D3(BJ)'s values are less sure."]}}, "SiOCH": {"cell": "1.45 nm², 109 atoms before the gas, 1×1 k-points and 540 eV", "whole_molecule": {"held_by": "1 hydrogen bond between its N and the face's H", "shortest_distances_Å": {"its N to the face's H": 1.6}, "bader_charge_of_the_bound_molecule_e": 0.1, "binding_energy_eV": {"r²SCAN+rVV10": -0.92, "rev-vdW-DF2": -0.86, "optB88-vdW": -1.1, "HSE06-D3(BJ)": -0.95, "ωB97M-V": -0.9, "spread": "0.24 eV (26%)"}, "vibrations": "calculated", "desorption": {"log10_prefactor_per_second_at_250_C": 18.3, "log10_rate_constant_per_second": {"r²SCAN+rVV10": [8.5, 10.4, 11.6], "rev-vdW-DF2": [9.1, 10.8, 12.0], "optB88-vdW": [6.3, 8.6, 10.1], "HSE06-D3(BJ)": [8.0, 10.0, 11.3], "ωB97M-V": [8.6, 10.5, 11.7], "spread": [2.8, 2.2, 1.9]}}}, "fastest_reaction_by_r²SCAN+rVV10_at_250_C": {"equation": "O–H* + SiMe₂(NMe₂)₂ → O–SiMe₂(NMe₂)* + HNMe₂", "sort": "exchange of its NMe₂ with the face's O–H", "lengths_at_its_top_Å": {"O–H, parting": 1.72, "H–N, forming": 1.04, "Si–O, forming": 2.26}, "desorption_barrier_of_the_by_product_eV": {"r²SCAN+rVV10": 0.42, "rev-vdW-DF2": 0.39, "optB88-vdW": 0.57, "HSE06-D3(BJ)": 0.47, "ωB97M-V": 0.46, "spread": "0.18 eV (43%)"}, "vibrations": "calculated", "log10_prefactor_per_second_at_250_C": 11.1}}}, "inhibitor_layers": {"oxidised Mo": {"form": "a layer of SiC₄H₁₂N from SiMe₂(NMe₂)₂, held by Si–O bonds, in place of some of the face's H (SiMe₂(NMe₂)₂ + H* → SiC₄H₁₂N* + C₂H₇N)", "doubts": ["Some of these results are doubtful; see the notes after them."], "molecules_in_the_cell": 3, "molecules_per_nm2": 2.0, "height_Å": 3.6, "bonds_to_the_face": {"Si–O": {"for_each_molecule": 1.0, "mean_Å": 1.69}}, "share_of_the_face_hidden_from_above": 0.78, "widest_opening_from_above_Å": 3.0, "widest_opening_with_one_missing_Å": 5.5, "face's_protons_left_in_the_cell": {"O–H": 3}, "energy_of_adding_the_first_eV": {"r²SCAN+rVV10": -1.38, "rev-vdW-DF2": -1.3, "optB88-vdW": -1.52, "HSE06-D3(BJ)": -1.3, "spread": "0.22 eV (16%)"}, "loss_by_heat": {"equation": "C₄H₁₂NOSi* + H* → C₄H₁₃NOSi", "doubts": ["Some of these results are doubtful; see the notes after them."], "reaction_energy_with_the_by_product_in_the_gas_eV": {"r²SCAN+rVV10": 2.06, "rev-vdW-DF2": 1.9, "optB88-vdW": 2.2, "HSE06-D3(BJ)": 2.02, "spread": "0.30 eV (15%)"}, "vibrations": "calculated", "log10_rate_per_molecule_per_second": {"r²SCAN+rVV10": [-5.4, -1.7, 0.7], "rev-vdW-DF2": [-4.6, -1.2, 1.2], "optB88-vdW": [-6.5, -1.8, 0.9], "HSE06-D3(BJ)": [-7.2, -3.3, -0.6], "spread": [2.6, 2.1, 1.8]}, "notes_on_the_results": {"doubts": ["D3's coefficients for Mo switch near these structures, by a step of about 0.17 eV for each such atom, so HSE06-D3(BJ)'s values are less sure.", "The layer is crowded, in that its weakest molecule gains 0.3 eV less than a lone one in r²SCAN+rVV10. Any one molecule's loss can relieve that, so a fast loss may only thin the layer."]}}, "loss_by_H₂": {"equation": "C₄H₁₂NSi* + H₂ → C₄H₁₃NSi + H*", "doubts": ["An estimate of a top's vibrations is raised by 0.15 eV at 500 K, which is the median excess of the calculated ones in like losses.", "Some of these results are doubtful; see the notes after them."], "reaction_energy_with_the_by_product_in_the_gas_eV": {"r²SCAN+rVV10": 1.83, "rev-vdW-DF2": 1.71, "optB88-vdW": 2.0, "HSE06-D3(BJ)": 1.84, "spread": "0.29 eV (16%)"}, "vibrations": "calculated and estimated", "log10_rate_per_molecule_per_second": {"r²SCAN+rVV10": [-16.8, -12.9, -10.3], "rev-vdW-DF2": [-16.8, -12.9, -10.3], "optB88-vdW": [-16.9, -13.1, -10.4], "HSE06-D3(BJ)": [-18.1, -14.0, -11.2], "spread": [1.3, 1.1, 0.9]}, "notes_on_the_results": {"doubts": ["A constrained structure stands in for its transition state, so its rate is rough.", "D3's coefficients for Mo switch near these structures, by a step of about 0.17 eV for each such atom, so HSE06-D3(BJ)'s values are less sure.", "The layer is crowded, in that its weakest molecule gains 0.3 eV less than a lone one in r²SCAN+rVV10. Any one molecule's loss can relieve that, so a fast loss may only thin the layer."]}}, "notes_on_the_results": {"doubts": ["No path was found to this form, so the layer may not form.", "D3's coefficients for Mo switch near these structures, by a step of about 0.17 eV for each such atom, so HSE06-D3(BJ)'s values are less sure."]}}, "SiOCH": {"form": "a layer of SiC₄H₁₂N from SiMe₂(NMe₂)₂, held by Si–O bonds, in place of some of the face's H (SiMe₂(NMe₂)₂ + H* → SiC₄H₁₂N* + C₂H₇N)", "doubts": ["Some of these results are doubtful; see the notes after them."], "molecules_in_the_cell": 1, "molecules_per_nm2": 0.7, "height_Å": 3.2, "bonds_to_the_face": {"Si–O": {"for_each_molecule": 1.0, "mean_Å": 1.64}}, "share_of_the_face_hidden_from_above": 0.26, "widest_opening_from_above_Å": 9.1, "face's_protons_left_in_the_cell": {"O–H": 1}, "energy_of_adding_the_first_eV": {"r²SCAN+rVV10": -1.12, "rev-vdW-DF2": -1.04, "optB88-vdW": -1.25, "HSE06-D3(BJ)": -1.21, "ωB97M-V": -1.17, "spread": "0.21 eV (19%)"}, "loss_by_H₂": {"equation": "C₄H₁₂NSi* + H₂ → C₄H₁₃NSi + H*", "reaction_energy_with_the_by_product_in_the_gas_eV": {"r²SCAN+rVV10": 1.63, "rev-vdW-DF2": 1.53, "optB88-vdW": 1.8, "HSE06-D3(BJ)": 1.63, "ωB97M-V": 1.66, "spread": "0.27 eV (17%)"}, "vibrations": "calculated", "log10_rate_per_molecule_per_second": {"r²SCAN+rVV10": [-27.3, -21.5, -17.5], "rev-vdW-DF2": [-25.9, -20.4, -16.6], "optB88-vdW": [-27.0, -21.2, -17.3], "HSE06-D3(BJ)": [-27.5, -21.6, -17.6], "ωB97M-V": [-28.9, -22.8, -18.6], "spread": [3.0, 2.4, 2.0]}}, "notes_on_the_results": {"doubts": ["The layer that we call full hides 26% of the face, not counting the face's own groups, and has an opening 9.1 Å wide. One more molecule can be added, and only our criterion on its energy stops the layer there."]}}}, "precursor_on_a_full_layer": {"oxidised Mo": {"note": "These take the layer as given, though r²SCAN+rVV10 doesn't show it to stay at 150 or 250 or 350 °C.", "cell": "1.46 nm², with 156 atoms in the slab and its layer, 1×1 k-points and a cutoff of 540 eV", "doubts": ["Some of these results are doubtful; see the notes after them."], "whole_molecule": {"held_by": "no bond or hydrogen bond, going by distances", "shortest_distances_Å": {"its H to an inhibitor's H": 2.17}, "height_of_its_Ru_above_the_undisturbed_layer's_highest_heavy_atom_Å": 1.0, "bader_charge_of_the_bound_molecule_e": 0.04, "binding_energy_eV": {"r²SCAN+rVV10": -0.76, "rev-vdW-DF2": -0.68, "optB88-vdW": -1.0, "HSE06-D3(BJ)": -0.81, "spread": "0.32 eV (42%)"}, "vibrations": "estimated", "desorption": {"log10_prefactor_per_second_at_250_C": 18.2, "log10_rate_constant_per_second": {"r²SCAN+rVV10": [10.5, 12.0, 13.0], "rev-vdW-DF2": [11.4, 12.7, "at once"], "optB88-vdW": [7.6, 9.7, 11.0], "HSE06-D3(BJ)": [9.9, 11.5, 12.6], "spread": [3.8, 3.0, null]}}}, "other_reactions": [{"equation": "O–H* + Ru(EtCp)₂ → O–Ru(EtCp)* + EtCpH", "r²SCAN+rVV10": {"reaction_energy_with_the_by_product_in_the_gas_eV": 0.95}, "notes_on_the_results": {"doubts": ["It rises to its products, with no saddle."]}}], "notes_on_the_results": {"doubts": ["D3's coefficients for Mo switch near these structures, by a step of about 0.17 eV for each such atom, so HSE06-D3(BJ)'s values are less sure."]}}, "SiOCH": {"cell": "1.45 nm², with 126 atoms in the slab and its layer, 1×1 k-points and a cutoff of 540 eV", "whole_molecule": {"held_by": "no bond or hydrogen bond, going by distances", "shortest_distances_Å": {"its H to the face's O": 2.52}, "height_of_its_Ru_above_the_undisturbed_layer's_highest_heavy_atom_Å": 0.2, "bader_charge_of_the_bound_molecule_e": 0.01, "binding_energy_eV": {"r²SCAN+rVV10": -0.76, "rev-vdW-DF2": -0.7, "optB88-vdW": -1.03, "HSE06-D3(BJ)": -0.87, "ωB97M-V": -0.88, "spread": "0.33 eV (43%)"}, "vibrations": "estimated", "desorption": {"log10_prefactor_per_second_at_250_C": 18.2, "log10_rate_constant_per_second": {"r²SCAN+rVV10": [10.5, 12.0, 13.0], "rev-vdW-DF2": [11.2, 12.6, "at once"], "optB88-vdW": [7.3, 9.4, 10.8], "HSE06-D3(BJ)": [9.2, 11.0, 12.1], "ωB97M-V": [9.1, 10.9, 12.0], "spread": [3.9, 3.2, null]}}}, "fastest_reaction_by_r²SCAN+rVV10_at_250_C": {"equation": "O–H* + Ru(EtCp)₂ → O–Ru(EtCp)* + EtCpH", "doubts": ["Some of these results are doubtful; see the notes after them."], "sort": "exchange of its EtCp with the face's O–H", "lengths_at_its_top_Å": {"O–H, parting": 1.25, "H–C, forming": 1.35, "Ru–O, forming": 2.15}, "reaction_energy_with_the_by_product_in_the_gas_eV": {"r²SCAN+rVV10": 2.4, "rev-vdW-DF2": 2.39, "optB88-vdW": 2.01, "HSE06-D3(BJ)": 2.4, "ωB97M-V": 2.39, "spread": "0.39 eV (16%)"}, "desorption_barrier_of_the_by_product_eV": {"r²SCAN+rVV10": 1.46, "rev-vdW-DF2": 1.44, "optB88-vdW": 1.54, "HSE06-D3(BJ)": 1.3, "ωB97M-V": 1.3, "spread": "0.24 eV (16%)"}, "vibrations": "estimated", "log10_prefactor_per_second_at_250_C": 13.1, "notes_on_the_results": {"doubts": ["Its saddle wasn't followed down to the reactants and the products."]}}}}, "precursor_on_a_layer_with_one_molecule_missing": {"oxidised Mo": {"note": "These take the layer as given, though r²SCAN+rVV10 doesn't show it to stay at 150 or 250 or 350 °C.", "cell": "1.46 nm², with 139 atoms in the slab and its layer, 1×1 k-points and a cutoff of 540 eV", "doubts": ["Some of these results are doubtful; see the notes after them."], "whole_molecule": {"held_by": "the charge that it has traded with the surface, with no bond or hydrogen bond, going by distances", "shortest_distances_Å": {"its H to an inhibitor's N": 2.41}, "height_of_its_Ru_above_the_undisturbed_layer's_highest_heavy_atom_Å": -0.6, "bader_charge_of_the_bound_molecule_e": 0.48, "binding_energy_eV": {"r²SCAN+rVV10": -1.02, "rev-vdW-DF2": -0.87, "optB88-vdW": -1.31, "HSE06-D3(BJ)": -0.88, "spread": "0.44 eV (43%)"}, "vibrations": "estimated", "desorption": {"log10_prefactor_per_second_at_250_C": 18.2, "log10_rate_constant_per_second": {"r²SCAN+rVV10": [7.4, 9.5, 10.9], "rev-vdW-DF2": [9.2, 11.0, 12.1], "optB88-vdW": [4.0, 6.7, 8.6], "HSE06-D3(BJ)": [9.1, 10.9, 12.0], "spread": [5.2, 4.3, 3.5]}}}, "notes_on_the_results": {"doubts": ["The bound precursor is partly or wholly an ion, with no bond to the face or the layer. Such ions repel, so this binding holds only for about one to a cell, and doesn't show that they would fill the sites.", "D3's coefficients for Mo switch near these structures, by a step of about 0.17 eV for each such atom, so HSE06-D3(BJ)'s values are less sure."]}}, "SiOCH": "The cell holds one molecule, so this is the clean surface."}, "comparison": {"about": "These are calculated steps on ideal slabs, and no forecast of whether or where a film grows, even where the methods agree. A rule that we built on such steps called 22 of 50 published cases of selective deposition rightly (44%), where always saying “no selectivity” gets 25. What follows comes from the same states as the rates above. The precursor's uptake is how often an empty site gains it for at least a second. Where the bound molecule stays that long, every collision is assumed to count, less any that a calculated saddle before that state turns back. Otherwise it's the collisions times the chance of its likeliest reaction that leaves its central atom there. It has a range where a product can fall back or carry that atom off, or where the whole molecule, if it ignored its neighbours, would fill most sites but leaves within a second, as the further step that uses that state up takes a second or no time. Where r²SCAN+rVV10 has a by-product leave within that second, its calculated exit is the further step, and gives no range. By our own criterion the inhibitor stays where a lone molecule takes the layer's form within 100 s at 100 Pa, and then can't return to the gas within a second. A form that loses an H to a metal, or an acidic one to a bare metallic nitride's N or a metal's adsorbed O (whose hop to the metal is assumed), stays instead unless it's over 0.2 eV uphill in free energy, with that H adsorbed or gone as H₂ at 0.1 Pa, and always where we lack the H's energy. The layer is then taken to be complete, unless heat removes one of its molecules, or takes one over the top of a scission on a metal (other than a β hydrogen's), within a second, which may only thin it, and the precursor then has no rate. Nor has it where a form that wouldn't last crosses such a top, or loses one of two fragments other than H, sooner than it returns to the gas. Otherwise, where no form stays the surface is taken to be clean, though a few molecules may still break there, and where only another form does, whose layer wasn't calculated, the precursor has no rate. A layer is full by our own cut-off on what a further molecule gains, and a missing molecule's site is as it was before the inhibitor came. Further bonds, cross-links and reactions of a molecule's leftover ligands are left out, and only a few sorts of loss were searched. A form that has given off a by-product is assumed not to return, though on a hydroxylated oxide it might, by taking a neighbouring OH's proton.", "the_inhibitor's_fate": {"SiOCH": {"note": "These leave out its decomposition, which has no calculated rate.", "r²SCAN+rVV10": ["stays", "stays", "stays"], "rev-vdW-DF2": ["stays", "stays", "stays"], "optB88-vdW": ["stays", "stays", "stays"], "HSE06-D3(BJ)": ["stays", "stays", "stays"], "ωB97M-V": ["stays", "stays", "stays"]}}, "log10_of_the_precursor's_uptake_on_oxidised Mo_over_that_on_SiOCH": {"without the inhibitor": {"r²SCAN+rVV10": ["13.5 to 22.8", "13.6 to 18.6", 10.7], "rev-vdW-DF2": ["12.2 to 22.0", 11.4, 8.9], "optB88-vdW": ["14.4 to 18.1", "11.8 to 14.7", 9.2], "HSE06-D3(BJ)": ["19.5 to 22.8", "13.1 to 18.4", 10.6], "spread": [7.3, 7.2, 1.8]}}, "at_250_C": {"the inhibitor": "By r²SCAN+rVV10, on oxidised Mo the inhibitor has no known fate, and on SiOCH it stays. On SiOCH one more molecule would still lower the free energy, by about 0.5 eV, so a real layer may be denser, and may block better. On SiOCH the layer that we call full hides only 26% of the face, not counting any groups of the face's own. On SiOCH each of its molecules keeps a reactive group on its Si, whose further reactions are left out. On SiOCH no rate is given for the layer's loss by heat.", "without the inhibitor": "By r²SCAN+rVV10, on oxidised Mo the precursor is taken up by reacting (O–H* + Ru(EtCp)₂ → O–Ru(EtCp)* + EtCpH), at about 10^-1 s⁻¹, or at about 10^4 s⁻¹ if the whole molecule, which is held as an ion, perhaps only one to a cell, but leaves within a second, is used up at once. On SiOCH the precursor is taken up by reacting (O–H* + Ru(EtCp)₂ → O–Ru(EtCp)* + EtCpH), at under 10^-10 s⁻¹. On SiOCH part of that reaction's way has no calculated top, so the rate may be too high. Its calculated uptake is at least tenfold faster on oxidised Mo by all 4 methods."}}}